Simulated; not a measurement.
{"material": "amorphous SiO₂/largely crystalline HfO₂ with an oxide layer of 50% Be and 50% Zr", "family": "dipole layers between amorphous silica and largely crystalline hafnia", "design": {"dopant": "Zr", "codopant": "Be", "share": 50}, "added_cations_1e14_per_cm2": {"Be": 3.63, "Zr": 3.63}, "method": "Learned potentials made this structure. NEP89 quenched the two films, and PET-MAD relaxed them, and then, with every mass set to 25 u, melted the middle of the stack at 5000 K, held it at 3200 K for 4.5 ps, cooled it to 1400 K in 9 ps and then to 100 K, and relaxed it. r²SCAN at 500 eV (PAW, Γ point, dipole correction) then relaxed it for up to 12 steps, towards 0.12 eV/Å. Atoms tagged 0 stayed where the potentials put them, and those tagged 2 moved as one body. The undoped stacks' and crystalline oxides' values were calculated beforehand in the DFT code, with the same PAW files. A threshold shift is the vacuum step of a blank, which is the same stack with a layer of HfO₂, less this stack's.", "check_against_measurements": "This method missed its check: for six elements, differences between mean shifts were 0.32 V off, where 0.25 was allowed and predicting no change gives 0.44. That supports a large change's direction, and not its size. The other quantities are unchecked. No measured shift was compared for Be. No measured shift was compared for Zr.", "limits": "There is no silicon channel, gate metal or fixed charge, and the layer was put at the interface by hand. The potentials have no explicit long-range electrostatics. PET-MAD's energies favour large dipoles more than r²SCAN's do, so it probably exaggerates differences between layers. The slab's free faces can set its gap. The melt's height is fixed by an assumed volume for each oxide, which the added thickness mostly repeats.", "note": "This is one small glass. Its step scatters from glass to glass by 0.6 to 1.2 V, depending on the layer, so only the mean of many is a prediction. A state's shares are as the DFT code divides it among the atoms, and another division would give other shares.", "zero_of_the_shifts": "The blank only adds HfO₂ to HfO₂, which should shift nothing, yet its vacuum step lies 0.26 ± 0.05 V from that of the stack with no layer, for an unknown cause. So the zero of these shifts is unsure by about that much, and those from the blank were mostly more negative than the measured ones.", "threshold_shift_of_all_cells_V": {"mean": 0.034, "standard_error": 0.067, "cells": 128, "mean_from_the_stack_with_no_layer": 0.299}, "r2SCAN": {"vacuum_step_hafnia_less_silica_eV": -2.677, "slab_gap_eV": 3.202, "highest_filled_state_shares": {"O": 0.94, "Si": 0.03, "Hf": 0.0, "Zr": 0.0, "Be": 0.02}, "lowest_empty_state_shares": {"O": 0.33, "Si": 0.0, "Hf": 0.07, "Zr": 0.58, "Be": 0.01}, "threshold_shift_V": 1.903, "largest_force_left_eV_per_angstrom": 0.105, "dopants": {"Be": {"effective_coordination_number": 3.3, "oxygen_bond_angstrom": 1.577, "share_of_its_oxygens_on_Si": 0.54, "share_of_its_oxygens_on_Hf": 0.23}, "Zr": {"effective_coordination_number": 5.05, "oxygen_bond_angstrom": 2.079, "share_of_its_oxygens_on_Si": 0.28, "share_of_its_oxygens_on_Hf": 0.44}}, "Si_O_Si_bridges": 44, "oxygens_on_one_Si": 8, "O_O_bonds": 0}, "structure_from_the_learned_potentials": {"cell_angstrom": [10.5, 10.5, 29.0], "elements": "O O O O O O Si O O O O Si O Si O O O O O O Si Si O O O Si O O Si Si O O Si O O O Si Si O O O Si O Si O Si O O O O O Si Si Si O O Si Si O Si O Si O Si O O O Si O O O Si O O O Hf O O O Hf Hf Hf O O O Hf Hf O O O O O O O O O O O Hf O O Hf O Hf O Hf O O Hf Hf O O Hf O O Hf Hf Hf O O O O O Hf Hf Hf O O O O O O Hf O O O Hf Hf O O Hf Hf O O O O O O Zr O Be Zr O Be O O Be O O O Zr Zr O Be", "tags": "10001101011011010100010001101011110100110100101110011000110110110010001012112222121121221212222111111221211221212112211222212111121221121112221211111111111111111111", "positions_angstrom": [[0.039, 5.925, 13.006], [0.661, 9.747, 8.441], [6.392, 0.08, 6.176], [7.056, 6.276, 8.066], [1.051, 0.642, 13.216], [6.568, 4.498, 9.972], [3.548, 4.322, 8.688], [9.498, 1.586, 14.458], [1.014, 5.761, 5.818], [2.675, 8.336, 9.957], [7.775, 10.252, 13.471], [2.032, 4.522, 6.117], [4.043, 6.945, 11.826], [6.503, 9.651, 10.194], [0.21, 8.219, 6.323], [8.664, 2.212, 9.727], [8.786, 9.761, 7.166], [3.5, 5.386, 9.873], [6.623, 9.384, 8.59], [3.448, 2.837, 9.335], [7.683, 5.137, 8.997], [3.727, 8.431, 11.211], [4.848, 4.446, 7.719], [6.923, 8.059, 6.241], [3.56, 4.6, 5.465], [10.279, 6.176, 9.823], [4.838, 4.34, 11.892], [0.083, 6.417, 8.23], [1.806, 9.68, 9.59], [8.781, 2.547, 8.19], [8.97, 7.858, 12.955], [2.373, 4.922, 12.317], [1.476, 9.753, 12.47], [4.095, 8.6, 15.676], [0.452, 0.403, 6.063], [0.359, 3.236, 12.757], [10.4, 6.648, 6.62], [6.131, 1.59, 6.744], [0.464, 4.854, 10.562], [7.536, 8.835, 11.141], [1.228, 3.154, 5.668], [0.763, 4.714, 12.17], [7.602, 1.926, 7.303], [0.953, 1.858, 6.629], [0.135, 7.461, 10.675], [5.069, 4.354, 6.112], [8.699, 5.879, 9.988], [5.06, 9.159, 10.693], [7.193, 2.941, 11.905], [2.431, 1.623, 7.239], [10.278, 2.245, 7.683], [10.334, 1.725, 13.053], [7.948, 1.76, 11.087], [3.51, 1.493, 8.431], [5.62, 2.829, 5.792], [5.017, 1.381, 7.897], [8.079, 0.816, 14.667], [6.446, 4.364, 11.606], [8.871, 6.285, 6.133], [3.67, 5.378, 11.483], [1.031, 10.1, 10.942], [7.275, 6.494, 6.474], [6.993, 5.568, 12.495], [7.686, 8.793, 12.749], [2.263, 4.556, 7.729], [8.531, 4.134, 8.059], [6.815, 0.694, 10.613], [10.399, 9.663, 6.996], [6.222, 5.468, 5.72], [3.064, 0.186, 9.24], [6.44, 8.09, 13.558], [7.186, 9.444, 7.055], [9.38, 9.425, 17.858], [4.042, 10.239, 23.522], [4.09, 9.254, 19.478], [9.324, 8.071, 19.444], [9.279, 2.593, 21.521], [7.539, 7.799, 23.477], [7.544, 10.242, 23.525], [5.79, 3.84, 23.105], [5.775, 2.855, 19.42], [7.541, 1.182, 22.0], [2.263, 4.356, 17.883], [7.557, 1.456, 19.843], [4.04, 2.546, 23.472], [0.55, 0.258, 18.271], [4.045, 6.427, 21.999], [9.292, 0.063, 21.711], [2.227, 6.921, 18.018], [4.039, 4.99, 23.53], [0.596, 9.288, 19.681], [2.285, 2.586, 21.52], [0.545, 4.986, 23.535], [9.287, 7.84, 21.519], [5.794, 0.064, 21.708], [7.495, 4.01, 19.635], [9.368, 1.445, 17.944], [5.984, 6.871, 17.667], [2.274, 2.91, 19.384], [7.468, 6.694, 19.854], [0.493, 3.978, 19.566], [5.794, 9.092, 23.097], [5.788, 2.59, 21.517], [3.968, 5.452, 18.074], [7.54, 4.991, 23.534], [9.28, 2.875, 19.38], [8.333, 7.854, 15.679], [0.535, 2.544, 23.475], [9.289, 3.841, 23.109], [5.817, 8.138, 19.335], [5.793, 5.311, 21.715], [4.106, 1.443, 19.714], [7.542, 6.43, 22.005], [4.127, 6.706, 19.751], [5.996, 1.578, 17.84], [2.295, 9.088, 23.098], [0.546, 6.424, 22.002], [7.617, 0.208, 18.143], [4.444, 3.901, 15.016], [2.301, 7.836, 21.513], [7.534, 2.548, 23.478], [4.049, 7.797, 23.47], [9.293, 5.314, 21.722], [2.341, 8.227, 19.503], [4.041, 1.178, 21.997], [0.454, 5.481, 18.048], [0.509, 6.702, 19.834], [7.55, 9.24, 19.588], [0.519, 1.465, 19.896], [0.55, 7.795, 23.469], [5.902, 9.484, 17.62], [2.293, 5.308, 21.712], [9.292, 9.093, 23.102], [2.188, 1.465, 17.965], [9.211, 4.273, 17.77], [0.543, 10.235, 23.528], [7.557, 5.447, 18.224], [4.021, 0.281, 17.914], [4.068, 3.978, 19.584], [2.29, 0.06, 21.709], [0.541, 1.176, 22.002], [2.291, 3.84, 23.105], [2.271, 9.458, 17.655], [5.794, 7.839, 21.513], [9.245, 1.28, 11.93], [4.153, 1.071, 16.124], [0.831, 8.403, 13.142], [0.716, 6.229, 16.033], [2.286, 7.835, 16.195], [5.788, 6.213, 14.897], [4.515, 5.374, 15.197], [5.399, 2.551, 15.922], [3.576, 6.111, 16.167], [9.178, 9.112, 16.286], [9.204, 6.718, 17.992], [0.309, 8.815, 15.755], [10.371, 7.453, 12.152], [5.763, 4.23, 17.64], [6.912, 1.9, 14.852], [3.076, 9.392, 12.374], [10.037, 7.27, 14.684], [6.0, 8.036, 15.746], [8.121, 10.4, 16.03], [6.365, 6.501, 13.468]]}, "structure_after_r2SCAN": {"cell_angstrom": [10.5, 10.5, 29.0], "elements": "O O O O O O Si O O O O Si O Si O O O O O O Si Si O O O Si O O Si Si O O Si O O O Si Si O O O Si O Si O Si O O O O O Si Si Si O O Si Si O Si O Si O Si O O O Si O O O Si O O O Hf O O O Hf Hf Hf O O O Hf Hf O O O O O O O O O O O Hf O O Hf O Hf O Hf O O Hf Hf O O Hf O O Hf Hf Hf O O O O O Hf Hf Hf O O O O O O Hf O O O Hf Hf O O Hf Hf O O O O O O Zr O Be Zr O Be O O Be O O O Zr Zr O Be", "tags": "10001101011011010100010001101011110100110100101110011000110110110010001012112222121121221212222111111221211221212112211222212111121221121112221211111111111111111111", "positions_angstrom": [[0.15, 5.879, 12.986], [0.661, 9.747, 8.441], [6.392, 0.08, 6.176], [7.056, 6.276, 8.066], [1.131, 0.62, 13.197], [6.584, 4.468, 9.965], [3.548, 4.322, 8.688], [9.606, 1.537, 14.439], [1.014, 5.761, 5.818], [2.697, 8.33, 9.945], [7.915, 10.145, 13.45], [2.032, 4.522, 6.117], [4.035, 6.94, 11.846], [6.548, 9.596, 10.195], [0.21, 8.219, 6.323], [8.672, 2.181, 9.722], [8.786, 9.761, 7.166], [3.549, 5.391, 9.872], [6.623, 9.384, 8.59], [3.448, 2.837, 9.335], [7.683, 5.137, 8.997], [3.756, 8.417, 11.19], [4.848, 4.446, 7.719], [6.923, 8.059, 6.241], [3.56, 4.6, 5.465], [10.29, 6.153, 9.809], [4.907, 4.369, 11.919], [0.083, 6.417, 8.23], [1.819, 9.671, 9.572], [8.781, 2.547, 8.19], [9.066, 7.772, 12.942], [2.435, 4.848, 12.281], [1.541, 9.734, 12.447], [4.271, 8.434, 15.666], [0.452, 0.403, 6.063], [0.414, 3.204, 12.728], [10.4, 6.648, 6.62], [6.131, 1.59, 6.744], [0.486, 4.824, 10.534], [7.585, 8.747, 11.121], [1.228, 3.154, 5.668], [0.832, 4.665, 12.121], [7.602, 1.926, 7.303], [0.953, 1.858, 6.629], [0.184, 7.423, 10.666], [5.069, 4.354, 6.112], [8.709, 5.868, 9.99], [5.11, 9.104, 10.69], [7.217, 2.886, 11.898], [2.431, 1.623, 7.239], [10.278, 2.245, 7.683], [10.409, 1.692, 13.018], [7.986, 1.715, 11.084], [3.51, 1.493, 8.431], [5.62, 2.829, 5.792], [5.017, 1.381, 7.897], [8.234, 0.697, 14.64], [6.506, 4.322, 11.591], [8.871, 6.285, 6.133], [3.725, 5.372, 11.475], [1.048, 10.07, 10.937], [7.275, 6.494, 6.474], [7.134, 5.493, 12.469], [7.783, 8.7, 12.717], [2.263, 4.556, 7.729], [8.531, 4.134, 8.059], [6.868, 0.617, 10.664], [10.399, 9.663, 6.996], [6.222, 5.468, 5.72], [3.064, 0.186, 9.24], [6.56, 7.99, 13.559], [7.186, 9.444, 7.055], [9.55, 9.25, 17.826], [4.243, 10.068, 23.455], [4.291, 9.065, 19.409], [9.512, 7.887, 19.38], [9.479, 2.422, 21.454], [7.739, 7.628, 23.41], [7.745, 10.071, 23.458], [5.99, 3.669, 23.038], [5.96, 2.674, 19.35], [7.742, 1.011, 21.933], [2.448, 4.167, 17.816], [7.748, 1.285, 19.783], [4.241, 2.375, 23.405], [0.736, 0.067, 18.214], [4.245, 6.256, 21.932], [9.492, -0.108, 21.644], [2.418, 6.731, 17.951], [4.24, 4.819, 23.463], [0.785, 9.111, 19.629], [2.485, 2.415, 21.453], [0.746, 4.815, 23.468], [9.487, 7.669, 21.452], [5.994, -0.108, 21.641], [7.681, 3.834, 19.562], [9.565, 1.269, 17.897], [6.165, 6.68, 17.625], [2.459, 2.731, 19.32], [7.67, 6.507, 19.793], [0.681, 3.804, 19.495], [5.995, 8.921, 23.03], [5.988, 2.419, 21.45], [4.147, 5.278, 18.004], [7.74, 4.82, 23.467], [9.472, 2.703, 19.309], [8.479, 7.728, 15.664], [0.736, 2.373, 23.408], [9.489, 3.67, 23.042], [6.014, 7.954, 19.273], [5.994, 5.14, 21.648], [4.302, 1.262, 19.665], [7.742, 6.259, 21.938], [4.308, 6.524, 19.694], [6.173, 1.389, 17.783], [2.496, 8.918, 23.031], [0.746, 6.253, 21.935], [7.795, 0.037, 18.094], [4.629, 3.752, 14.948], [2.501, 7.664, 21.446], [7.735, 2.377, 23.411], [4.249, 7.626, 23.403], [9.494, 5.143, 21.656], [2.53, 8.038, 19.433], [4.242, 1.006, 21.93], [0.643, 5.301, 17.956], [0.716, 6.529, 19.763], [7.735, 9.062, 19.538], [0.714, 1.289, 19.836], [0.751, 7.624, 23.402], [6.113, 9.29, 17.551], [2.494, 5.137, 21.645], [9.493, 8.922, 23.036], [2.382, 1.269, 17.93], [9.401, 4.088, 17.701], [0.744, 10.064, 23.461], [7.745, 5.262, 18.155], [4.19, 0.087, 17.851], [4.25, 3.796, 19.515], [2.49, -0.111, 21.642], [0.741, 1.005, 21.935], [2.492, 3.669, 23.038], [2.45, 9.266, 17.611], [5.995, 7.668, 21.446], [9.299, 1.251, 11.921], [4.305, 0.885, 16.079], [0.92, 8.371, 13.122], [0.876, 6.082, 15.968], [2.474, 7.667, 16.129], [5.995, 6.063, 14.896], [4.711, 5.224, 15.131], [5.53, 2.384, 15.867], [3.751, 5.927, 16.106], [9.352, 8.97, 16.261], [9.393, 6.535, 17.936], [0.463, 8.665, 15.754], [10.462, 7.419, 12.136], [5.931, 4.04, 17.582], [7.041, 1.747, 14.817], [3.138, 9.401, 12.351], [10.182, 7.164, 14.639], [6.192, 7.902, 15.722], [8.326, 10.278, 15.999], [6.536, 6.397, 13.468]]}, "run_times": ["melt and quench of 2 cells with the learned potential PET-MAD, 64 runs (164 atoms): 2,131 to 5,766 s each on 4 vCPUs (AMD EPYC, Intel Xeon).", "r²SCAN relaxation, 128 runs (164 atoms): 101 to 643 s each on 16 vCPUs (AMD EPYC, Intel Xeon).", "HSE06 single point, 4 runs (164 atoms): 531 to 794 s each on 16 vCPUs (AMD EPYC, Intel Xeon)."]}